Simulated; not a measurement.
{"formula": "NbRh2Al3", "space_group": "P4/mmm", "property": "electric field gradients and quadrupole couplings", "method": {"name": "r²SCAN", "program": "dft", "known_error": "In our tests on 74 crystals, 83 quadrupole couplings of various elements lay typically 10% from the measured ones, and within 25% four times in five, though small ones can be far off."}, "notes": ["The gradients are for atoms at rest. Vzz is the tensor's principal value of largest size. A coupling is the size of eQVzz/h, for the isotope's tabulated quadrupole moment Q (Stone, IAEA, INDC(NDS)-0833, 2021). A site's number counts its element's sites in the structure's order."], "caution": "Some of these results are doubtful; see the notes after them.", "values": {"sites": {"Nb": {"Vzz_1e21_V_per_m2": 6.9, "asymmetry": 0.0, "isotope": "93Nb", "quadrupole_coupling_size_MHz": 53.4, "highest_NQR_line_MHz": 8.9}, "Rh": {"Vzz_1e21_V_per_m2": 2.98, "asymmetry": 0.0}, "Al1": {"Vzz_1e21_V_per_m2": -0.16, "asymmetry": 0.0, "Vzz_axis": "along c", "isotope": "27Al", "quadrupole_coupling_size_MHz": 0.568, "highest_NQR_line_MHz": 0.17}, "Al2": {"Vzz_1e21_V_per_m2": -1.12, "asymmetry": 0.0, "Vzz_axis": "along c", "isotope": "27Al", "quadrupole_coupling_size_MHz": 3.98, "highest_NQR_line_MHz": 1.2}}}, "structure": {"cell": {"a": 2.952, "c": 9.883}, "sites": [["Nb", "1a", 0, 0, 0], ["Rh", "2g", 0, 0, 0.3473], ["Al", "1d", 0.5, 0.5, 0.5], ["Al", "2h", 0.5, 0.5, 0.197]], "relaxed_in": "r²SCAN", "starting_structure": "a calculated one from the Alexandria database"}, "ground_state": {"method": "r²SCAN", "program": "dft", "energy_above_hull_meV_per_atom": 30, "magnetic_order": "none"}, "notes_on_the_results": {"notes": ["By Löwdin's projections, Al1's p orbital along the axis of Vzz holds 0.73 electrons, and the two across it 0.72 each on average; Al2's p orbital along the axis of Vzz holds 0.78 electrons, and the two across it 0.72 each on average. These counts move charge from anions to cations, so they compare only between sites with like neighbours, and to about 0.03 electron. In our tests an imbalance of under 0.2 electron followed the gradient poorly.", "At Nb and Rh, a coarser mesh of k-points may change the gradient by up to a quarter, or by 0.04 × 10²¹ V/m² where it is small."]}, "run_times": {"this_property": ["r²SCAN single point with electric field gradients (6 atoms, 4,704 k-points): 8 s on 16 vCPUs (AMD EPYC).", "r²SCAN single point with electric field gradients (6 atoms, 2,250 k-points): 15 s on 4 vCPUs (AMD EPYC).", "r²SCAN single point (6 atoms, 1,014 k-points): 8 s on 4 vCPUs (AMD EPYC).", "Together these used 3.7 vCPU-minutes."]}}